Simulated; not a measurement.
{"formula": "Sc3ZrB8", "space_group": "P6/mmm", "property": "electric field gradients and quadrupole couplings", "method": {"name": "r²SCAN", "program": "dft", "known_error": "In our tests on 74 crystals, 83 quadrupole couplings of various elements lay typically 10% from the measured ones, and within 25% four times in five, though small ones can be far off."}, "notes": ["The gradients are for atoms at rest. Vzz is the tensor's principal value of largest size. A coupling is the size of eQVzz/h, for the isotope's tabulated quadrupole moment Q (Stone, IAEA, INDC(NDS)-0833, 2021). A site's number counts its element's sites in the structure's order."], "caution": "Some of these results are doubtful; see the notes after them.", "values": {"sites": {"Sc1": {"Vzz_1e21_V_per_m2": 1.03, "asymmetry": 0.0, "isotope": "45Sc", "quadrupole_coupling_size_MHz": 5.47, "highest_NQR_line_MHz": 1.17}, "Sc2": {"Vzz_1e21_V_per_m2": 1.2, "asymmetry": 0.0, "isotope": "45Sc", "quadrupole_coupling_size_MHz": 6.39, "highest_NQR_line_MHz": 1.37}, "Zr": {"Vzz_1e21_V_per_m2": 3.38, "asymmetry": 0.0, "isotope": "91Zr", "quadrupole_coupling_size_MHz": 14.4, "highest_NQR_line_MHz": 4.31}, "B1": {"Vzz_1e21_V_per_m2": 0.52, "asymmetry": 0.0, "Vzz_axis": "along c", "isotope": "11B", "quadrupole_coupling_size_MHz": 0.513, "highest_NQR_line_MHz": 0.256}, "B2": {"Vzz_1e21_V_per_m2": 0.34, "asymmetry": 0.0, "Vzz_axis": "along c", "isotope": "11B", "quadrupole_coupling_size_MHz": 0.335, "highest_NQR_line_MHz": 0.167}}}, "structure": {"cell": {"a": 3.145, "c": 14.168}, "sites": [["Sc", "1a", 0, 0, 0], ["Sc", "2e", 0, 0, 0.2491], ["Zr", "1b", 0, 0, 0.5], ["B", "4h", "1/3", "2/3", 0.1245], ["B", "4h", "1/3", "2/3", 0.3734]], "relaxed_in": "r²SCAN", "starting_structure": "a calculated one, made by putting other elements into a structure from the Materials Project or the Crystallography Open Database and relaxing it with the learned potential PET-OMat"}, "ground_state": {"method": "r²SCAN", "program": "dft", "energy_above_hull_meV_per_atom": 4, "magnetic_order": "none"}, "notes_on_the_results": {"notes": ["By Löwdin's projections, B1's p orbital along the axis of Vzz holds 0.92 electrons, and the two across it 0.87 each on average; B2's p orbital along the axis of Vzz holds 0.91 electrons, and the two across it 0.86 each on average. These counts move charge from anions to cations, so they compare only between sites with like neighbours, and to about 0.03 electron. In our tests an imbalance of under 0.2 electron followed the gradient poorly.", "At Sc1, Sc2 and Zr, a coarser mesh of k-points may change the gradient by up to a quarter, or by 0.04 × 10²¹ V/m² where it is small."]}, "run_times": {"this_property": ["r²SCAN single point with electric field gradients (12 atoms, 2,000 k-points): 5 s on 16 vCPUs (AMD EPYC).", "r²SCAN single point with electric field gradients (12 atoms, 1,024 k-points): 10 s on 4 vCPUs (AMD EPYC).", "r²SCAN single point (12 atoms, 1,024 k-points): 13 s on 4 vCPUs (AMD EPYC).", "Together these used 2.9 vCPU-minutes."]}}